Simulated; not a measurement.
{"material": "amorphous Ga₂O₃ on In₂AsP", "family": "amorphous insulators on silicon, germanium and other cubic channels", "design": {"channel": "In2AsP", "host": "Ga", "guest": null, "share": 0.3, "nitrogen": 0}, "what": "one periodic stack of amorphous Ga₂O₃ and In₂AsP(001), with two interfaces", "formula": "Ga70In48As20O117P20", "method": "A stack is periodic, with two abrupt interfaces on In₂AsP(001), and has no native oxide, interlayer, hydrogen or fixed charge. Both of the channel's faces end in In. The insulator has just enough extra anions to take the electrons of the faces' cut bonds. The channel is an unstrained, ordered cell of eight atoms, and not a random alloy. The insulator was melted and quenched between the faces by the learned potential PET-MAD, with every mass set to 25 u, under restraints that keep the channel whole, its back bonds free of anions, the anions apart and the film unpolarised. Then r²SCAN relaxed it for up to about eight steps at one k-point, with the channel's inner planes held, and lined up the two sides by the potentials at their atoms. The insulator's edges are medians over 6 cells of the glass alone, which PET-MAD quenched and r²SCAN relaxed. They are from PBE0 with 1/ε∞ of exact exchange, in one snapshot of PET-MAD's zero-point and 300 K vibrations. The channel's edges are HSE06's at r²SCAN's lattice, with the valence edge raised as spin–orbit coupling raises r²SCAN's. The code is our DFT code, but for the channel's lattice and spin–orbit shift and the glass's ε∞, which are VASP's.", "check_against_measurements": {"summary": "This method failed its check, against internal photoemission from one group on 12 channels and photoemission from seven groups on silicon. Between channels, a change in the insulator's conduction edge over the channel's valence edge was 0.68 eV off (root mean square), where 0.5 was allowed and predicting no change gives 0.70. A change of insulator was 0.69 eV off for electrons, against 0.64, and 0.87 for holes, against 0.92. Without silica, both were about twice as far off as predicting no change. Against internal photoemission, the conduction edges of insulators other than silica lay 0.5 eV too low on silicon, on average, and 0.5 eV too high on germanium. Barriers for holes were 0.7 eV too high on average, and Al₂O₃'s and HfO₂'s on silicon 0.9 to 2.3 eV too high. Nine of the alloy channels weren't compared, SiGe among them. The channel's gap, which the barrier for electrons subtracts, is unchecked, as are the density, the permittivity and the bonds.", "properties": {}}, "caveats": ["The potential feels no long-range field, and it sets where the ions near the interface end up, and so the interface's dipole. Melting eight pairs again in r²SCAN moved their mean barriers by up to 0.7 eV, and the standard errors leave that out.", "A stack has a gap if r²SCAN gives it over 0.3 eV at its one k-point. The others are averaged in, and the mean is unsound if they are the majority.", "By our own rule, a cell is partly crystallised if its cations' strongest Bragg peak is over half a perfect crystal's. Glassy ones have 0.15 to 0.4 of it, and some lie between.", "The hybrid's gaps of these glasses can miss those of real films by about 2 eV either way. Silica's is 9.9 eV against a measured 8.9 (Afanas'ev and Stesmans, 2000)."], "this_stack": {"electron_barrier_ev": 0.45, "hole_barrier_ev": 3.493, "r2scan_gap_at_one_k_point_ev": 0.839}, "mean_of_all_stacks": {"electron_barrier_ev": 0.741, "hole_barrier_ev": 3.202, "percent_with_a_gap": 100.0}, "partly_crystallised": false, "strongest_bragg_peak_of_the_cations": 0.23, "mean_atom_of_the_channel_faces": {"bonds_to_insulator_anions": 2.562, "bonds_to_insulator_cations": 0.438, "bonds_along_the_face": 0.0, "share_with_under_four_bonds": 0.0}, "largest_force_left_ev_angstrom": 0.121, "quench_ps": 15.6, "structure_from_learned_potential": {"lattice_angstrom": [[12.012, 0.0, 0.0], [0.0, 12.012, 0.0], [0.0, 0.0, 32.746]], "sites_fractional": [["In", 0.0281, 0.0009, 0.4606], ["In", 0.2441, 0.2636, 0.4568], ["In", 0.046, 0.5491, 0.4664], ["In", 0.2882, 0.7667, 0.4725], ["In", 0.5111, 0.983, 0.45], ["In", 0.7434, 0.2131, 0.4661], ["In", 0.5625, 0.5407, 0.4506], ["In", 0.8167, 0.7426, 0.468], ["P", 0.1287, 0.3927, 0.4131], ["As", 0.3796, 0.1318, 0.414], ["P", 0.1478, 0.8698, 0.4187], ["As", 0.3938, 0.641, 0.4151], ["P", 0.646, 0.3691, 0.4159], ["As", 0.8898, 0.1253, 0.4145], ["P", 0.6484, 0.8615, 0.4132], ["As", 0.8979, 0.621, 0.4106], ["In", 0.0101, 0.2592, 0.3684], ["In", 0.2504, 0.0047, 0.3685], ["In", 0.0162, 0.7595, 0.3677], ["In", 0.2573, 0.5104, 0.3686], ["In", 0.5105, 0.2559, 0.3683], ["In", 0.751, 0.0029, 0.3689], ["In", 0.5155, 0.7606, 0.3662], ["In", 0.7538, 0.5017, 0.3672], ["P", 0.125, 0.125, 0.321], ["As", 0.375, 0.375, 0.321], ["P", 0.125, 0.625, 0.321], ["As", 0.375, 0.875, 0.321], ["P", 0.625, 0.125, 0.321], ["As", 0.875, 0.375, 0.321], ["P", 0.625, 0.625, 0.321], ["As", 0.875, 0.875, 0.321], ["In", 0.004, 0.0, 0.2751], ["In", 0.246, 0.25, 0.2751], ["In", 0.004, 0.5, 0.2751], ["In", 0.246, 0.75, 0.2751], ["In", 0.504, 0.0, 0.2751], ["In", 0.746, 0.25, 0.2751], ["In", 0.504, 0.5, 0.2751], ["In", 0.746, 0.75, 0.2751], ["P", 0.125, 0.375, 0.2293], ["As", 0.375, 0.125, 0.2293], ["P", 0.125, 0.875, 0.2293], ["As", 0.375, 0.625, 0.2293], ["P", 0.625, 0.375, 0.2293], ["As", 0.875, 0.125, 0.2293], ["P", 0.625, 0.875, 0.2293], ["As", 0.875, 0.625, 0.2293], ["In", 0.004, 0.25, 0.1834], ["In", 0.246, 0.0, 0.1834], ["In", 0.004, 0.75, 0.1834], ["In", 0.246, 0.5, 0.1834], ["In", 0.504, 0.25, 0.1834], ["In", 0.746, 0.0, 0.1834], ["In", 0.504, 0.75, 0.1834], ["In", 0.746, 0.5, 0.1834], ["P", 0.125, 0.125, 0.1376], ["As", 0.375, 0.375, 0.1376], ["P", 0.125, 0.625, 0.1376], ["As", 0.375, 0.875, 0.1376], ["P", 0.625, 0.125, 0.1376], ["As", 0.875, 0.375, 0.1376], ["P", 0.625, 0.625, 0.1376], ["As", 0.875, 0.875, 0.1376], ["In", 0.0042, 0.0002, 0.091], ["In", 0.2449, 0.2521, 0.0898], ["In", 0.0108, 0.4974, 0.0924], ["In", 0.2486, 0.7444, 0.0918], ["In", 0.5075, 0.0007, 0.0906], ["In", 0.7518, 0.2417, 0.0906], ["In", 0.4986, 0.5017, 0.0929], ["In", 0.7446, 0.7544, 0.0915], ["P", 0.1314, 0.385, 0.041], ["As", 0.381, 0.1326, 0.0434], ["P", 0.1221, 0.8671, 0.0482], ["As", 0.3766, 0.6218, 0.0448], ["P", 0.6155, 0.3675, 0.0519], ["As", 0.8776, 0.1162, 0.0421], ["P", 0.6322, 0.8804, 0.0443], ["As", 0.888, 0.6332, 0.0502], ["In", 0.9796, 0.2797, 0.003], ["In", 0.2763, 0.9655, 0.0119], ["In", 0.0016, 0.7516, 0.9968], ["In", 0.2396, 0.5247, 0.9923], ["In", 0.5276, 0.2442, 0.9973], ["In", 0.7502, 0.9921, 0.9897], ["In", 0.5157, 0.7452, 0.002], ["In", 0.7494, 0.4997, 0.0178], ["O", 0.0877, 0.3304, 0.8505], ["O", 0.3715, 0.1858, 0.6178], ["O", 0.4024, 0.3813, 0.8702], ["O", 0.285, 0.7889, 0.5394], ["O", 0.2584, 0.971, 0.8718], ["Ga", 0.0278, 0.3836, 0.5574], ["O", 0.9656, 0.678, 0.5023], ["O", 0.2746, 0.7286, 0.9147], ["O", 0.0703, 0.1172, 0.8974], ["O", 0.7985, 0.3471, 0.585], ["Ga", 0.5275, 0.759, 0.5984], ["O", 0.7584, 0.7047, 0.9059], ["O", 0.4653, 0.2223, 0.685], ["Ga", 0.9731, 0.0896, 0.6529], ["Ga", 0.6501, 0.0836, 0.7397], ["Ga", 0.6448, 0.3499, 0.578], ["Ga", 0.5167, 0.6772, 0.8193], ["O", 0.6493, 0.8394, 0.6146], ["Ga", 0.3303, 0.1607, 0.5651], ["Ga", 0.9086, 0.5866, 0.9035], ["O", 0.2204, 0.9699, 0.9507], ["O", 0.6573, 0.5082, 0.5822], ["Ga", 0.3638, 0.4959, 0.837], ["Ga", 0.3129, 0.8027, 0.7609], ["O", 0.7831, 0.4006, 0.7824], ["Ga", 0.344, 0.3397, 0.9208], ["Ga", 0.2494, 0.4967, 0.5179], ["O", 0.4025, 0.6364, 0.8575], ["Ga", 0.6466, 0.987, 0.5892], ["Ga", 0.8109, 0.5074, 0.5929], ["Ga", 0.585, 0.8377, 0.9018], ["O", 0.1816, 0.8304, 0.6196], ["Ga", 0.6403, 0.4468, 0.7973], ["O", 0.1909, 0.223, 0.5673], ["O", 0.6227, 0.2982, 0.5228], ["O", 0.2008, 0.3344, 0.9382], ["Ga", 0.9721, 0.8434, 0.837], ["O", 0.0193, 0.0068, 0.5284], ["Ga", 0.8283, 0.1984, 0.5734], ["O", 0.0737, 0.0535, 0.7273], ["O", 0.4954, 0.8324, 0.6817], ["O", 0.9038, 0.1966, 0.7659], ["Ga", 0.1589, 0.1546, 0.7536], ["O", 0.9102, 0.3961, 0.7202], ["Ga", 0.3945, 0.9088, 0.5456], ["O", 0.4606, 0.5313, 0.7961], ["Ga", 0.086, 0.3815, 0.9072], ["Ga", 0.8082, 0.2898, 0.7401], ["O", 0.0784, 0.7188, 0.8547], ["O", 0.4381, 0.0965, 0.8248], ["O", 0.2172, 0.5054, 0.8211], ["O", 0.3934, 0.4263, 0.6462], ["Ga", 0.4918, 0.3029, 0.7301], ["Ga", 0.7942, 0.7962, 0.5996], ["O", 0.5848, 0.42, 0.7438], ["O", 0.9233, 0.8426, 0.7335], ["O", 0.5825, 0.1301, 0.8792], ["Ga", 0.05, 0.1847, 0.8459], ["Ga", 0.2121, 0.0753, 0.9107], ["Ga", 0.0038, 0.9538, 0.7588], ["Ga", 0.4726, 0.3576, 0.5197], ["O", 0.8421, 0.5495, 0.8562], ["Ga", 0.4047, 0.7001, 0.6776], ["O", 0.3659, 0.4075, 0.7303], ["Ga", 0.0461, 0.3406, 0.7038], ["O", 0.325, 0.0093, 0.6626], ["O", 0.8529, 0.7541, 0.8176], ["Ga", 0.4149, 0.5143, 0.6002], ["O", 0.4561, 0.9274, 0.903], ["O", 0.4755, 0.3821, 0.5782], ["O", 0.8298, 0.1413, 0.5186], ["O", 0.626, 0.1188, 0.9732], ["Ga", 0.8186, 0.8938, 0.6926], ["Ga", 0.8413, 0.107, 0.8034], ["O", 0.9027, 0.5392, 0.6422], ["O", 0.6562, 0.6005, 0.8067], ["Ga", 0.5738, 0.1842, 0.8223], ["O", 0.3048, 0.9455, 0.7804], ["O", 0.6931, 0.6256, 0.4853], ["O", 0.2974, 0.56, 0.568], ["Ga", 0.6796, 0.1521, 0.9218], ["O", 0.6749, 0.1402, 0.5751], ["Ga", 0.059, 0.5222, 0.6327], ["O", 0.54, 0.7178, 0.5469], ["O", 0.4868, 0.3159, 0.941], ["Ga", 0.2229, 0.7062, 0.5784], ["O", 0.3848, 0.8546, 0.9832], ["Ga", 0.4663, 0.5229, 0.7399], ["O", 0.6176, 0.0985, 0.4783], ["Ga", 0.1242, 0.6754, 0.9145], ["O", 0.9243, 0.9116, 0.8858], ["O", 0.4312, 0.1992, 0.5269], ["Ga", 0.695, 0.1605, 0.6549], ["Ga", 0.413, 0.0628, 0.7691], ["O", 0.7959, 0.663, 0.5705], ["Ga", 0.4696, 0.2945, 0.6323], ["O", 0.1163, 0.0822, 0.6267], ["O", 0.6928, 0.2229, 0.7114], ["O", 0.0914, 0.8841, 0.8016], ["O", 0.8101, 0.5187, 0.942], ["Ga", 0.5657, 0.374, 0.8922], ["O", 0.0465, 0.7003, 0.6771], ["Ga", 0.6667, 0.6026, 0.9348], ["O", 0.5179, 0.5048, 0.5107], ["O", 0.5742, 0.5248, 0.9011], ["O", 0.285, 0.5916, 0.6828], ["O", 0.6985, 0.9069, 0.9297], ["Ga", 0.0342, 0.8216, 0.6366], ["Ga", 0.8198, 0.7606, 0.7636], ["O", 0.2018, 0.615, 0.4871], ["O", 0.1079, 0.4281, 0.5133], ["O", 0.7549, 0.0276, 0.7021], ["Ga", 0.1781, 0.6803, 0.7066], ["O", 0.9038, 0.97, 0.8019], ["O", 0.3981, 0.9014, 0.4882], ["Ga", 0.2764, 0.4306, 0.683], ["Ga", 0.1168, 0.4004, 0.8008], ["O", 0.2858, 0.0131, 0.5655], ["Ga", 0.5754, 0.1364, 0.5302], ["Ga", 0.6289, 0.601, 0.5359], ["Ga", 0.8401, 0.8286, 0.9254], ["Ga", 0.4342, 0.0678, 0.8799], ["O", 0.2239, 0.2763, 0.6723], ["O", 0.7022, 0.3053, 0.9133], ["O", 0.8543, 0.6252, 0.7361], ["Ga", 0.8215, 0.3651, 0.9394], ["O", 0.3304, 0.3795, 0.4972], ["O", 0.4545, 0.6465, 0.6264], ["O", 0.1348, 0.1497, 0.4833], ["O", 0.3055, 0.1427, 0.7378], ["O", 0.1469, 0.1187, 0.81], ["Ga", 0.8903, 0.4969, 0.7638], ["O", 0.3419, 0.5085, 0.9403], ["O", 0.9681, 0.3176, 0.9356], ["Ga", 0.409, 0.6255, 0.9137], ["O", 0.0595, 0.5307, 0.9025], ["O", 0.5287, 0.9843, 0.7429], ["Ga", 0.9585, 0.6634, 0.5572], ["O", 0.6916, 0.1051, 0.796], ["O", 0.9543, 0.9395, 0.6612], ["O", 0.5204, 0.1918, 0.766], ["O", 0.0256, 0.5218, 0.7889], ["O", 0.5902, 0.0448, 0.6412], ["O", 0.1319, 0.6491, 0.9731], ["O", 0.1947, 0.6934, 0.7659], ["Ga", 0.1358, 0.2446, 0.6234], ["O", 0.4197, 0.8703, 0.6045], ["O", 0.1158, 0.4704, 0.6849], ["O", 0.8811, 0.8718, 0.9775], ["O", 0.9521, 0.7934, 0.5912], ["Ga", 0.4678, 0.9554, 0.6501], ["O", 0.9367, 0.5052, 0.5607], ["O", 0.8683, 0.9043, 0.48], ["Ga", 0.3282, 0.867, 0.9296], ["Ga", 0.2318, 0.9767, 0.617], ["O", 0.8215, 0.1001, 0.936], ["O", 0.9694, 0.7184, 0.9278], ["O", 0.6419, 0.6147, 0.9896], ["Ga", 0.7456, 0.667, 0.8475], ["O", 0.7027, 0.8205, 0.7376], ["O", 0.5216, 0.7202, 0.9345], ["O", 0.0121, 0.2364, 0.6654], ["O", 0.9835, 0.2367, 0.564], ["O", 0.3366, 0.163, 0.9082], ["O", 0.5046, 0.6491, 0.7164], ["O", 0.82, 0.3486, 0.9958], ["O", 0.8352, 0.1338, 0.6285], ["O", 0.8154, 0.7654, 0.6601], ["O", 0.6118, 0.768, 0.8519], ["Ga", 0.3255, 0.158, 0.6785], ["Ga", 0.0844, 0.1442, 0.5358], ["Ga", 0.9217, 0.0618, 0.8981], ["O", 0.1214, 0.3082, 0.7552], ["O", 0.8994, 0.1569, 0.853], ["Ga", 0.8632, 0.9892, 0.5259], ["Ga", 0.552, 0.8223, 0.7342], ["O", 0.6015, 0.3363, 0.8357], ["O", 0.5301, 0.993, 0.5509], ["O", 0.7859, 0.9346, 0.5694], ["O", 0.1033, 0.3935, 0.6073], ["Ga", 0.1243, 0.6336, 0.8116], ["O", 0.0954, 0.6311, 0.5934], ["Ga", 0.2047, 0.9735, 0.821], ["O", 0.288, 0.7921, 0.7055], ["O", 0.6224, 0.2903, 0.6317], ["O", 0.4585, 0.7764, 0.7794], ["Ga", 0.8935, 0.649, 0.6817]]}, "structure_after_r2scan": {"lattice_angstrom": [[12.012, 0.0, 0.0], [0.0, 12.012, 0.0], [0.0, 0.0, 32.746]], "sites_fractional": [["In", 0.0153, 0.0003, 0.4596], ["In", 0.2314, 0.2624, 0.4559], ["In", 0.0293, 0.5526, 0.465], ["In", 0.2736, 0.7666, 0.4709], ["In", 0.4991, 0.9816, 0.4498], ["In", 0.7307, 0.2132, 0.4641], ["In", 0.5504, 0.5394, 0.4491], ["In", 0.8, 0.7458, 0.4661], ["P", 0.1194, 0.3941, 0.4125], ["As", 0.3713, 0.1324, 0.4143], ["P", 0.1383, 0.8707, 0.4181], ["As", 0.3844, 0.6409, 0.4145], ["P", 0.6376, 0.3687, 0.4156], ["As", 0.8822, 0.1269, 0.4139], ["P", 0.6405, 0.8626, 0.4139], ["As", 0.8864, 0.6229, 0.4095], ["In", 0.0075, 0.2573, 0.3681], ["In", 0.2469, 0.0026, 0.3684], ["In", 0.0125, 0.7566, 0.3675], ["In", 0.2536, 0.5071, 0.3686], ["In", 0.5056, 0.2523, 0.3681], ["In", 0.7474, 0.0006, 0.3689], ["In", 0.5118, 0.7573, 0.3662], ["In", 0.7488, 0.4978, 0.3668], ["P", 0.125, 0.125, 0.321], ["As", 0.375, 0.375, 0.321], ["P", 0.125, 0.625, 0.321], ["As", 0.375, 0.875, 0.321], ["P", 0.625, 0.125, 0.321], ["As", 0.875, 0.375, 0.321], ["P", 0.625, 0.625, 0.321], ["As", 0.875, 0.875, 0.321], ["In", 0.004, 0.0, 0.2751], ["In", 0.246, 0.25, 0.2751], ["In", 0.004, 0.5, 0.2751], ["In", 0.246, 0.75, 0.2751], ["In", 0.504, 0.0, 0.2751], ["In", 0.746, 0.25, 0.2751], ["In", 0.504, 0.5, 0.2751], ["In", 0.746, 0.75, 0.2751], ["P", 0.125, 0.375, 0.2293], ["As", 0.375, 0.125, 0.2293], ["P", 0.125, 0.875, 0.2293], ["As", 0.375, 0.625, 0.2293], ["P", 0.625, 0.375, 0.2293], ["As", 0.875, 0.125, 0.2293], ["P", 0.625, 0.875, 0.2293], ["As", 0.875, 0.625, 0.2293], ["In", 0.004, 0.25, 0.1834], ["In", 0.246, 0.0, 0.1834], ["In", 0.004, 0.75, 0.1834], ["In", 0.246, 0.5, 0.1834], ["In", 0.504, 0.25, 0.1834], ["In", 0.746, 0.0, 0.1834], ["In", 0.504, 0.75, 0.1834], ["In", 0.746, 0.5, 0.1834], ["P", 0.125, 0.125, 0.1376], ["As", 0.375, 0.375, 0.1376], ["P", 0.125, 0.625, 0.1376], ["As", 0.375, 0.875, 0.1376], ["P", 0.625, 0.125, 0.1376], ["As", 0.875, 0.375, 0.1376], ["P", 0.625, 0.625, 0.1376], ["As", 0.875, 0.875, 0.1376], ["In", 0.0004, 0.0035, 0.0914], ["In", 0.2415, 0.2544, 0.0898], ["In", 0.0067, 0.4996, 0.0918], ["In", 0.2439, 0.7481, 0.0922], ["In", 0.5031, 0.0037, 0.0905], ["In", 0.7485, 0.2441, 0.09], ["In", 0.4961, 0.5034, 0.0926], ["In", 0.7404, 0.7563, 0.0914], ["P", 0.1221, 0.3823, 0.039], ["As", 0.3728, 0.1313, 0.0425], ["P", 0.1132, 0.8667, 0.0479], ["As", 0.3676, 0.6224, 0.0446], ["P", 0.6092, 0.368, 0.05], ["As", 0.8688, 0.1123, 0.0409], ["P", 0.6203, 0.877, 0.0431], ["As", 0.8773, 0.6306, 0.049], ["In", 0.9672, 0.2756, 0.0015], ["In", 0.2669, 0.9645, 0.011], ["In", 0.9863, 0.7551, 0.9974], ["In", 0.2246, 0.531, 0.994], ["In", 0.5151, 0.2448, 0.9964], ["In", 0.7347, 0.9891, 0.9895], ["In", 0.4997, 0.7452, 0.9999], ["In", 0.7397, 0.5006, 0.0138], ["O", 0.0588, 0.3255, 0.8478], ["O", 0.3522, 0.1867, 0.6164], ["O", 0.3807, 0.3737, 0.8678], ["O", 0.2655, 0.7894, 0.5382], ["O", 0.2315, 0.9666, 0.8728], ["Ga", 0.0098, 0.3865, 0.556], ["O", 0.9489, 0.6821, 0.5012], ["O", 0.2436, 0.7328, 0.9118], ["O", 0.0485, 0.1095, 0.8953], ["O", 0.7781, 0.348, 0.5846], ["Ga", 0.5094, 0.7585, 0.5981], ["O", 0.736, 0.6963, 0.9039], ["O", 0.4417, 0.2231, 0.6842], ["Ga", 0.9521, 0.0878, 0.6517], ["Ga", 0.6262, 0.0779, 0.7377], ["Ga", 0.6244, 0.3529, 0.5774], ["Ga", 0.493, 0.6715, 0.8194], ["O", 0.6311, 0.841, 0.6131], ["Ga", 0.312, 0.1611, 0.5638], ["Ga", 0.8854, 0.5779, 0.9023], ["O", 0.2011, 0.9766, 0.9511], ["O", 0.6389, 0.5102, 0.5804], ["Ga", 0.3391, 0.4914, 0.8374], ["Ga", 0.2888, 0.7978, 0.7612], ["O", 0.7575, 0.3953, 0.7804], ["Ga", 0.3256, 0.3278, 0.9179], ["Ga", 0.2307, 0.4986, 0.5161], ["O", 0.3761, 0.6323, 0.8571], ["Ga", 0.6268, 0.9878, 0.5873], ["Ga", 0.7921, 0.5084, 0.5916], ["Ga", 0.5618, 0.829, 0.9006], ["O", 0.1614, 0.8308, 0.6183], ["Ga", 0.6155, 0.4417, 0.7965], ["O", 0.1726, 0.2238, 0.5662], ["O", 0.6025, 0.3006, 0.5227], ["O", 0.1809, 0.3111, 0.9306], ["Ga", 0.9473, 0.8341, 0.8358], ["O", 0.0019, 0.0091, 0.5274], ["Ga", 0.8092, 0.2002, 0.5725], ["O", 0.0492, 0.0477, 0.7264], ["O", 0.4732, 0.8285, 0.68], ["O", 0.8782, 0.188, 0.7652], ["Ga", 0.1353, 0.1478, 0.7531], ["O", 0.8865, 0.3892, 0.7191], ["Ga", 0.3767, 0.9082, 0.5442], ["O", 0.4369, 0.5261, 0.7962], ["Ga", 0.0654, 0.3758, 0.9052], ["Ga", 0.7848, 0.2831, 0.7395], ["O", 0.0513, 0.7119, 0.8525], ["O", 0.4163, 0.0896, 0.8236], ["O", 0.1938, 0.4992, 0.8193], ["O", 0.3686, 0.4264, 0.6453], ["Ga", 0.4629, 0.2998, 0.7305], ["Ga", 0.776, 0.7987, 0.598], ["O", 0.5574, 0.4158, 0.7431], ["O", 0.8999, 0.8353, 0.7323], ["O", 0.5653, 0.1217, 0.8773], ["Ga", 0.0242, 0.1793, 0.845], ["Ga", 0.1922, 0.0802, 0.9107], ["Ga", 0.9797, 0.9473, 0.758], ["Ga", 0.4533, 0.3603, 0.5193], ["O", 0.8249, 0.5431, 0.8535], ["Ga", 0.3803, 0.6979, 0.6763], ["O", 0.3382, 0.4063, 0.7297], ["Ga", 0.023, 0.3364, 0.7027], ["O", 0.3045, 0.0092, 0.6603], ["O", 0.8275, 0.7463, 0.8161], ["Ga", 0.3908, 0.5148, 0.5997], ["O", 0.4332, 0.9179, 0.8991], ["O", 0.4546, 0.3852, 0.5776], ["O", 0.8121, 0.1435, 0.5178], ["O", 0.6062, 0.1141, 0.9717], ["Ga", 0.7968, 0.889, 0.6918], ["Ga", 0.816, 0.0973, 0.8027], ["O", 0.8832, 0.5383, 0.6408], ["O", 0.6335, 0.5953, 0.8042], ["Ga", 0.5513, 0.1773, 0.8207], ["O", 0.2806, 0.9405, 0.7807], ["O", 0.6768, 0.6277, 0.4838], ["O", 0.2768, 0.5621, 0.5665], ["Ga", 0.6604, 0.1442, 0.9207], ["O", 0.656, 0.1408, 0.574], ["Ga", 0.0397, 0.5232, 0.6322], ["O", 0.5217, 0.7205, 0.5461], ["O", 0.4691, 0.3151, 0.9388], ["Ga", 0.2028, 0.7074, 0.5775], ["O", 0.3657, 0.8509, 0.9788], ["Ga", 0.4401, 0.5201, 0.7402], ["O", 0.6033, 0.1009, 0.4771], ["Ga", 0.0972, 0.67, 0.9147], ["O", 0.8995, 0.9028, 0.884], ["O", 0.4116, 0.2005, 0.5253], ["Ga", 0.6724, 0.1618, 0.6527], ["Ga", 0.3888, 0.0568, 0.7683], ["O", 0.7777, 0.6651, 0.5693], ["Ga", 0.4475, 0.2963, 0.6317], ["O", 0.0937, 0.0808, 0.6241], ["O", 0.671, 0.2174, 0.7095], ["O", 0.0671, 0.8796, 0.8008], ["O", 0.7875, 0.5096, 0.9403], ["Ga", 0.5499, 0.3674, 0.8906], ["O", 0.0253, 0.6978, 0.6756], ["Ga", 0.6399, 0.596, 0.9322], ["O", 0.5013, 0.506, 0.5087], ["O", 0.5704, 0.5165, 0.8929], ["O", 0.258, 0.5917, 0.6795], ["O", 0.6749, 0.897, 0.9286], ["Ga", 0.0142, 0.8212, 0.6358], ["Ga", 0.7942, 0.7541, 0.7624], ["O", 0.1868, 0.6155, 0.484], ["O", 0.0893, 0.431, 0.5118], ["O", 0.7313, 0.0205, 0.7012], ["Ga", 0.1551, 0.6793, 0.7061], ["O", 0.8762, 0.9597, 0.7998], ["O", 0.3831, 0.9002, 0.4869], ["Ga", 0.2516, 0.4295, 0.6821], ["Ga", 0.093, 0.3944, 0.799], ["O", 0.268, 0.0133, 0.5641], ["Ga", 0.5574, 0.1396, 0.5286], ["Ga", 0.6097, 0.6033, 0.5342], ["Ga", 0.817, 0.8198, 0.9246], ["Ga", 0.4195, 0.0605, 0.8788], ["O", 0.2022, 0.2743, 0.6704], ["O", 0.6846, 0.296, 0.9115], ["O", 0.8308, 0.6195, 0.7344], ["Ga", 0.8029, 0.356, 0.9385], ["O", 0.3131, 0.3821, 0.4959], ["O", 0.4324, 0.6467, 0.6252], ["O", 0.1182, 0.1513, 0.482], ["O", 0.2816, 0.1364, 0.7364], ["O", 0.1228, 0.1124, 0.8093], ["Ga", 0.8657, 0.4913, 0.7625], ["O", 0.3111, 0.5077, 0.9378], ["O", 0.9492, 0.3104, 0.9329], ["Ga", 0.3694, 0.6319, 0.9135], ["O", 0.0394, 0.5246, 0.9013], ["O", 0.5032, 0.9795, 0.7405], ["Ga", 0.9387, 0.6649, 0.5559], ["O", 0.6668, 0.0975, 0.7938], ["O", 0.9324, 0.9378, 0.6602], ["O", 0.4951, 0.1867, 0.7647], ["O", 0.0035, 0.5159, 0.7855], ["O", 0.5685, 0.0453, 0.6396], ["O", 0.1124, 0.6495, 0.9723], ["O", 0.171, 0.6883, 0.765], ["Ga", 0.114, 0.2446, 0.6217], ["O", 0.4025, 0.8709, 0.6029], ["O", 0.0922, 0.4669, 0.6843], ["O", 0.8649, 0.87, 0.9748], ["O", 0.9336, 0.7958, 0.59], ["Ga", 0.4476, 0.954, 0.6493], ["O", 0.9155, 0.5058, 0.5582], ["O", 0.8536, 0.9081, 0.4777], ["Ga", 0.2997, 0.871, 0.9267], ["Ga", 0.2107, 0.9771, 0.615], ["O", 0.801, 0.091, 0.9348], ["O", 0.9447, 0.7099, 0.9262], ["O", 0.6241, 0.6126, 0.9869], ["Ga", 0.7225, 0.6568, 0.8464], ["O", 0.678, 0.8122, 0.7355], ["O", 0.4975, 0.7087, 0.9315], ["O", 0.9908, 0.2349, 0.6632], ["O", 0.9649, 0.2393, 0.5629], ["O", 0.3236, 0.1566, 0.906], ["O", 0.4783, 0.6439, 0.7149], ["O", 0.8075, 0.3435, 0.9944], ["O", 0.814, 0.1332, 0.6276], ["O", 0.7954, 0.7629, 0.6583], ["O", 0.5888, 0.7618, 0.8502], ["Ga", 0.3034, 0.1566, 0.6773], ["Ga", 0.0658, 0.1466, 0.5345], ["Ga", 0.9018, 0.0517, 0.8976], ["O", 0.0982, 0.3015, 0.7535], ["O", 0.8753, 0.1448, 0.8519], ["Ga", 0.846, 0.9914, 0.5241], ["Ga", 0.5273, 0.8169, 0.7332], ["O", 0.5792, 0.3279, 0.8336], ["O", 0.5126, 0.994, 0.5483], ["O", 0.7661, 0.935, 0.5668], ["O", 0.0839, 0.3951, 0.6061], ["Ga", 0.0989, 0.626, 0.8105], ["O", 0.0752, 0.6314, 0.5924], ["Ga", 0.1801, 0.9676, 0.8218], ["O", 0.2656, 0.7901, 0.7054], ["O", 0.6002, 0.2917, 0.6306], ["O", 0.4349, 0.7696, 0.7785], ["Ga", 0.8718, 0.6469, 0.6806]]}, "definitions": "The barrier for holes is the channel's valence edge less the insulator's, and that for electrons is the insulator's conduction edge less the channel's. By our own rule, the glass's valence edge passes over one filled level for every 20 anions, which in oxides usually puts it 0.2 to 0.7 eV under the highest, and with nitrogen can put it further. Its conduction edge passes over up to as many empty levels that are spread over fewer than ten atoms.", "run_times": ["r²SCAN and HSE06 on the channel's crystal in our DFT code (8 atoms): 118 s on 16 vCPUs (AMD EPYC).", "melt, quench and vibrations of the glass with PET-MAD, 6 runs (125 atoms): 2,142 to 2,286 s each on 4 vCPUs (AMD EPYC).", "r²SCAN relaxation of the glass in our DFT code, 6 runs (125 atoms): 135 to 645 s each on 16 vCPUs (AMD EPYC, Intel Xeon).", "levels of the glass in our DFT code, once with HSE06 and twice with dielectric-dependent PBE0, 6 runs (125 atoms): 434 to 827 s each on 16 vCPUs (AMD EPYC).", "melt and quench of the insulator on the channel with PET-MAD, 10 runs (275 atoms): 1,124 to 2,717 s each on 16 vCPUs (AMD EPYC, Intel Xeon).", "r²SCAN relaxation of the stack in our DFT code, 10 runs (275 atoms): 237 to 528 s each on 16 vCPUs (AMD EPYC, Intel Xeon)."]}